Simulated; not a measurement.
{"formula": "Li2MnGeCl6", "space_group": "R3", "property": "relaxed structure and formation energy", "method": {"name": "r²SCAN+U (U = 1.7 eV on Mn)", "program": "dft", "known_error": "On oxides and halides with a U in our tests, it missed measured formation enthalpies by 0.03 eV per atom and volumes by 1% on average. Its competing phases and elements may have used any of our builds. Put on one zero, their energies agreed within 0.13 meV per atom in nine of ten, but about one magnetic run in fifty ended in another state."}, "notes": ["A learned potential took the relaxation's first steps, and DFT finished it. No distortion of lower symmetry was looked for, except any that an order of spins or orbitals brings, so the crystal may be unstable against one.", "The hull is built from a list of measured and predicted phases of these elements, in the same method. Most of those were relaxed by a learned potential and then loosely by DFT, which in a few left the potential's cell as it was.", "The energies of the metals with a U, and of O₂, F₂ and Cl₂, each have a shift that is fitted to measured formation enthalpies.", "A label such as Li1 counts that element's sites, in the structure's order.", "The formation energy is relative to bcc Li, Mn's fitted energy, diamond Ge and Cl₂'s fitted energy.", "Our list of phases has no other structure of this formula, so none was compared.", "Its gap is called direct or indirect in the zone of the magnetic cell, which is twice as large as the crystal's primitive cell and folds its bands.", "In our tests on five chlorides and bromides, the gap in r²SCAN with a U was up to 1.5 eV too narrow.", "r²SCAN+U can choose the wrong magnetic order, or give one to a crystal that really has none."], "structure": {"cell": {"a": 6.452, "c": 17.791}, "sites": [["Li", "3a", 0, 0, 0], ["Li", "3a", 0, 0, 0.4974], ["Mn", "3a", 0, 0, 0.6919], ["Ge", "3a", 0, 0, 0.1932], ["Cl", "9b", 0.0136, 0.6994, 0.5986], ["Cl", "9b", 0.012, 0.3452, 0.7618]], "relaxed_in": "r²SCAN+U (U = 1.7 eV on Mn)", "before_relaxation": {"source": "a calculated one from the Alexandria database", "space_group": "R3", "cell": {"a": 6.496, "c": 17.893}, "sites": [["Li", "3a", 0, 0, 0], ["Li", "3a", 0, 0, 0.4984], ["Mn", "3a", 0, 0, 0.6922], ["Ge", "3a", 0, 0, 0.1932], ["Cl", "9b", 0.0103, 0.6999, 0.5998], ["Cl", "9b", 0.0142, 0.3422, 0.7622]]}}, "values": {"formation_energy_eV_per_atom": -1.54, "energy_above_hull_meV_per_atom": 48, "band_gap_eV": 3.76, "gap_is_direct": false, "least_direct_gap_eV": 3.91, "density_g_per_cm3": 2.75, "volume_Å3_per_atom": 21.38, "magnetic_order": "antiferromagnetic", "kind_of_order_is_decided_in_this_method": true, "net_moment_μB_per_formula_unit": 0.0, "dimensions_of_bonding": 3, "is_polar": true, "nearest_neighbours_Å": {"Li–Cl": 2.49, "Mn–Cl": 2.52, "Ge–Cl": 2.64}, "neighbours": {"Li1": "6 Cl (3 at 2.49 and 3 at 2.68 Å) [LiCl₆ octahedron, angles 84 to 98°]", "Li2": "6 Cl (3 at 2.51 and 3 at 2.68 Å) [LiCl₆ octahedron, angles 80 to 98°]", "Mn": "6 Cl (3 at 2.52 and 3 at 2.59 Å) [MnCl₆ octahedron, angles 83 to 98°]", "Ge": "6 Cl (3 at 2.64 and 3 at 2.71 Å) [GeCl₆ octahedron, angles 83 to 98°]", "Cl1": "2 Li at 2.49 and 2.68 Å, 1 Mn at 2.59 Å and 1 Ge at 2.64 Å", "Cl2": "2 Li at 2.51 and 2.68 Å, 1 Mn at 2.52 Å and 1 Ge at 2.71 Å"}, "shortest_distances_of_other_pairs_Å": {"Li–Ge": 3.44, "Li–Mn": 3.46}, "lowest_mixture_of_other_formulas": [{"formula": "Li2MnCl4", "space_group": "Imma", "share_of_atoms": 0.7, "formation_energy_eV_per_atom": -1.883, "structure_is_from": "the Materials Project"}, {"formula": "GeCl4", "space_group": "P2_1/c", "share_of_atoms": 0.25, "formation_energy_eV_per_atom": -1.079, "structure_is_from": "the Materials Project"}, {"formula": "Ge", "share_of_atoms": 0.05}], "energy_above_that_mixture_meV_per_atom": 48}, "notes_on_the_results": {"notes": ["Through its 6 Cl, Li1 shares a face with 1 Ge, edges with 3 Mn, and corners with 6 Li (Li–Cl–Li 132 to 136°) and 3 Ge. Through its 6 Cl, Li2 shares a face with 1 Mn, edges with 3 Ge, and corners with 6 Li (Li–Cl–Li 132 to 136°) and 3 Mn. Through its 6 Cl, Mn shares a face with 1 Li, edges with 3 Li, and corners with 3 Li and 6 Ge. Through its 6 Cl, Ge shares a face with 1 Li, edges with 3 Li, and corners with 3 Li and 6 Mn.", "Occupations of the d shells' natural orbitals, out of 1 for each spin, with U = 1.7 eV on Mn: Mn, majority 1.00 × 3, 0.99 × 2 and minority 0.09 × 2, 0.02 × 3."]}, "run_times": {"relaxation_and_ground_state": ["The learned potential PET-OMat, first guess at the structure, which DFT may not use (10 atoms): 8 s on 4 vCPUs (AMD EPYC).", "r²SCAN+U single point, 4 runs (spin-polarised): from 17 s (10 atoms, 50 k-points, light settings) to 23 s (20 atoms, 25 k-points, light settings) on 4 vCPUs (Intel Xeon), summing to 82 s.", "r²SCAN+U single point, 4 runs (spin-polarised): from 14 s (20 atoms, 32 k-points, light settings) to 35 s (20 atoms, 108 k-points) on 16 vCPUs (Intel Xeon), summing to 79 s.", "r²SCAN+U relaxation (10 atoms, 4×4×4 k-mesh, spin-polarised, 5 steps): 15 s on 16 vCPUs (Intel Xeon).", "r²SCAN+U single point with band energies, 3 runs (20 atoms, 108 k-points, spin-polarised): from 96 s (bands at 115 k-points) to 2.8 min (bands at 105 k-points) on 16 vCPUs (Intel Xeon), summing to 6.3 min.", "Together these used 2.2 vCPU-hours."]}}